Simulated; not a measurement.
{"formula": "Sc3Au4Zn", "space_group": "P4/mmm", "property": "optical response and colour of a metal", "method": {"name": "r²SCAN", "program": "dft", "known_error": "In our tests on 21 metals, its reflectance near 633 nm missed the measured one by 4 percentage points in the median, but by 19 to 28 in copper, TiN and AuAl₂, and in an earlier test by 38 in VN."}, "notes": ["The spectrum is that of independent particles, without local fields or spin–orbit coupling. The free electrons' damping isn't calculated, but taken as 0.1 eV. The transitions between bands are smeared by 0.1 eV, and their lifetimes, which would smooth peaks and dips, are left out.", "A reflectance is a flat surface's at normal incidence, and the colour is that of its mirror reflection in daylight. They and ε are means over polarisations. The film is free-standing and has that mean ε, and the sunlight is AM1.5G. The sphere is far smaller than the wavelength, and a value for a range is a mean over photon energy.", "r²SCAN puts the filled d bands of Au too high, so any transitions from them begin too low, in a true metal by some tenths of an eV.", "The lowest plasmon is taken as the first energy at which ε₁ rises through zero with an ε₂ under 2, or under 5 if that zero is sharp. The strongest peak of energy loss can lie far higher. Over 8 eV ε₁ often grazes zero, so the plasmon can be many eV wide, and another zero could have counted. Its energy hasn't been tested against measurement."], "values": {"unscreened_plasma_energy_of_free_electrons_eV": 4.89, "least_unscreened_plasma_energy_over_polarisations_eV": 4.29, "polarisation_of_plasmon_and_onset": "across c", "lowest_plasmon_eV": 11.96, "interband_onset_eV": null, "reflectance_percent": {"450 nm": 43, "550 nm": 51, "633 nm": 53, "650 nm": 53}, "permittivity_at_633_nm": {"ε1": -2.4, "ε2": 14}, "interband_ε2": {"0.5 eV": 87, "0.75 eV": 35, "1 eV": 21, "1.25 eV": 15, "1.5 eV": 12, "2 eV": 14, "3 eV": 10, "5 eV": 7.3}, "plasmonic_quality_−ε1/ε2_at_633_nm": 0.17, "colour_CIELAB": {"L*": 77, "a*": -1, "b*": 8, "C*": 8}, "sunlight_absorbed_by_an_opaque_piece_percent": 39, "daylight_through_a_10_nm_film_percent": 33, "width_of_hyperbolic_range_eV": 0.0, "absorption_of_a_small_sphere_in_water_um2_per_um3": {"400 to 700 nm": 22, "700 to 1350 nm": 7.6}, "mean_interband_ε2_from_800_to_2500_nm": 29}, "structure": {"cell": {"a": 3.334, "c": 13.266}, "sites": [["Sc", "1a", 0, 0, 0], ["Sc", "2g", 0, 0, 0.2624], ["Au", "2h", 0.5, 0.5, 0.129], ["Au", "2h", 0.5, 0.5, 0.3858], ["Zn", "1b", 0, 0, 0.5]], "relaxed_in": "r²SCAN", "starting_structure": "a calculated one from the Alexandria database"}, "ground_state": {"method": "r²SCAN", "program": "dft", "energy_above_hull_meV_per_atom": 67, "magnetic_order": "none"}, "notes_on_the_results": {"notes": ["The free electrons' plasma energy is 4.89 eV (5.2 across c and 4.3 along c). The plasmon is given for light polarised across c, where the crystal conducts best. That polarisation's ε₁ first rises through zero at 1.72 eV, but with an ε₂ of 13 that is too damped to count as a plasmon. The lowest zero that is sharp, or has little loss, is the plasmon at 11.96 eV.", "Up to 8 eV, the mean ε₂ of the transitions between bands has a local peak of 11 at 5.4 eV. For light polarised across c, the ε₂ of the transitions between bands is already over 1 at 0.3 eV, the lowest energy that is looked at, so no onset is given. A clear window, in which it stays under 1 just above the plasmon, is looked for only where the plasmon lies under 5 eV.", "At 633 nm, by axis, ε is 0.84 + 15i across c and −8.8 + 13i along c. Depending on the polarisation, it reflects 48% across c and 64% along c, a contrast of 16 points.", "Between 0.5 and 5 eV, a small sphere of it in water absorbs with its most prominent peak at 4.48 eV, where its cross-section for each volume is 50 μm² per μm³ and ε is −0.03 + 7.1i for the polarisation that absorbs most. The sphere's plasmon needs ε₁ near −3.5 and a small ε₂.", "From 2.76 eV to 3.66 eV, ε₁ is negative for one polarisation and positive for another, and that is the widest of several such stretches. But to count as hyperbolic it has to be larger in size than ε₂ in both, and no such range is 0.05 eV wide. Within that stretch it comes nearest at 3.16 eV, where ε is −2.0 + 10i across c and 1.4 + 7.5i along c."]}, "run_times": {"this_property": ["r²SCAN single point with independent-particle optics (8 atoms, 392 k-points, 122 bands, k·p interpolation between the k-points): 75 s on 4 vCPUs (AMD EPYC)."]}}